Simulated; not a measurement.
{"formula": "Mn6GaSnC2", "space_group": "P4/mmm", "property": "magnetic ground state among collinear orders", "method": {"name": "r²SCAN", "program": "dft", "known_error": "On metals of V to Ni other than oxides and halides in our tests, it told rightly whether a magnet has a net moment or is an antiferromagnet in 82 of 96, made strong magnets' net moments 14% too large on average, and gave moments to 13 of 22 that have no magnetic order. Its competing phases and elements may have used any of our builds. Put on one zero, their energies agreed within 0.13 meV per atom in nine of ten, but about one magnetic run in fifty ended in another state."}, "notes": ["The moments are spins alone, and a site's is that within a sphere whose radius is about 0.4 of its atom's shortest bond.", "A label such as Mn1 counts that element's sites, in the structure's order.", "The values with spin–orbit coupling rest on a further run, with no atom moved and the spins started along c. All the others leave it out.", "The polarisation is averaged over about 0.1 eV, and is negative since it favours the spin of the negative moments.", "Moments that are too large can reverse the polarisation's sign, as they do in iron.", "In our tests r²SCAN made most magnetic metals' net moments too large, a few by over half. A weak moment can be several times too large, and even a large one may not be real.", "r²SCAN's large moments on Mn made several metals' volumes over 5% too large in our tests."], "caution": "Some of these results are doubtful; see the notes after them.", "values": {"magnetic_order": "ferrimagnetic", "kind_of_order_is_decided_in_this_method": true, "net_moment_μB_per_formula_unit": 0.04, "magnetisation_T": 0.003, "site_moments_μB": {"Mn1": -3.03, "Mn2": 3.05, "Mn3": [3.16, -3.16]}, "spin_polarisation_at_fermi_level_percent": -3, "with_spin_orbit": {"sizes_of_spin_moments_μB": {"Mn": {"from": 3.02, "to": 3.16}}, "net_spin_moment_μB_per_formula_unit": 0.08}, "without_it_on_the_same_k_points": {"sizes_of_spin_moments_μB": {"Mn": {"from": 3.02, "to": 3.17}}, "net_spin_moment_μB_per_formula_unit": 0.08}, "list_of_orders": [{"order": "the ground state's order (spins opposed in half of the Mn1–Mn3 pairs at 2.78 Å, all of the Mn3–Mn3 pairs at 2.85 Å, half of the Mn2–Mn3 pairs at 2.94 Å and all of the Mn1–Mn2 pairs at 4.04 Å)", "energy_meV_per_magnetic_atom": -48}, {"order": "spins opposed in half of the Mn1–Mn3 pairs at 2.78 Å, half of the Mn3–Mn3 pairs at 2.85 Å, half of the Mn2–Mn3 pairs at 2.94 Å and none of the Mn1–Mn2 pairs at 4.04 Å", "energy_meV_per_magnetic_atom": -36}, {"order": "spins opposed in none of the Mn1–Mn3 pairs at 2.78 Å, none of the Mn3–Mn3 pairs at 2.85 Å, all of the Mn2–Mn3 pairs at 2.94 Å and all of the Mn1–Mn2 pairs at 4.04 Å", "energy_meV_per_magnetic_atom": -29}, {"order": "spins opposed in all of the Mn1–Mn3 pairs at 2.78 Å, none of the Mn3–Mn3 pairs at 2.85 Å, all of the Mn2–Mn3 pairs at 2.94 Å and none of the Mn1–Mn2 pairs at 4.04 Å", "energy_meV_per_magnetic_atom": -16.2}, {"order": "parallel spins", "energy_meV_per_magnetic_atom": 0}]}, "structure": {"cell": {"a": 4.09, "c": 7.98}, "sites": [["Mn", "1a", 0, 0, 0], ["Mn", "1b", 0, 0, 0.5], ["Mn", "4i", 0, 0.5, 0.2403], ["Ga", "1c", 0.5, 0.5, 0], ["Sn", "1d", 0.5, 0.5, 0.5], ["C", "2g", 0, 0, 0.249]], "relaxed_in": "r²SCAN", "starting_structure": "a calculated one, made by putting other elements into a structure from the Materials Project or the Crystallography Open Database and relaxing it with the learned potential PET-OMat"}, "ground_state": {"method": "r²SCAN", "program": "dft", "energy_above_hull_meV_per_atom": 0}, "notes_on_the_results": {"notes": ["By their coarse meshes of k-points, the list's energies can be several meV off.", "Its opposed Mn moments are equal, as in an antiferromagnet, and it counts as ferrimagnetic only because no symmetry relates their sites. Spins are opposed in half of the Mn1–Mn3 pairs at 2.80 Å and in all of the Mn3–Mn3 pairs at 2.89 Å.", "This is the lowest state found from 23 collinear starts. The list's distances and energies, per Mn, are from rougher runs with fewer k-points, on the structure relaxed from parallel spins. With the two compared states relaxed and with the full k-points, this state lies 64 meV per Mn below parallel spins. The list leaves out further states, from −29 up.", "In its magnetic order, a distortion shifts atoms by up to 0.08 Å, which is averaged out in the structure that is given."]}}